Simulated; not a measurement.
{"formula": "HfPd7Au4", "space_group": "P-1", "property": "electric field gradients and quadrupole couplings", "method": {"name": "r²SCAN", "program": "our DFT code", "known_error": "These runs use's own PAW data, which differ from the ground state's."}, "notes": ["The gradients are for atoms at rest. Vzz is the tensor's principal value of largest size. A coupling is the size of eQVzz/h, for the isotope's tabulated quadrupole moment Q (Stone, IAEA, INDC(NDS)-0833, 2021). A site's number counts its element's sites in the structure's order.", "Spin–orbit coupling is left out, which can move the gradients at and beside Hf and Au. In our tests it moved some heavy elements' by next to nothing, and Bi's in Bi₂Se₃ by over half."], "caution": "Some of these results are doubtful; see the notes after them.", "structure": {"cell": {"a": 4.893, "b": 5.694, "c": 7.509, "alpha": 101.85, "beta": 109, "gamma": 90.47}, "sites": [["Hf", "1a", 0, 0, 0], ["Pd", "1c", 0, 0.5, 0], ["Pd", "2i", 0.003, 0.6762, 0.6766], ["Pd", "2i", 0.4926, 0.0786, 0.3261], ["Pd", "2i", 0.4972, 0.2484, 0.0006], ["Au", "2i", 0.0018, 0.171, 0.6665], ["Au", "2i", 0.5005, 0.4213, 0.668]], "relaxed_in": "r²SCAN", "starting_structure": "a calculated one from the Alexandria database"}, "values": {"sites": {"Hf": {"Vzz_1e21_V_per_m2": 7.3, "asymmetry": 0.16, "isotope": "177Hf", "quadrupole_coupling_size_MHz": 595, "highest_NQR_line_MHz": 127}, "Pd1": {"Vzz_1e21_V_per_m2": 12.0, "asymmetry": 0.1, "isotope": "105Pd", "quadrupole_coupling_size_MHz": 192, "highest_NQR_line_MHz": 57.3}, "Pd2": {"Vzz_1e21_V_per_m2": 7.46, "asymmetry": 0.04, "isotope": "105Pd", "quadrupole_coupling_size_MHz": 119, "highest_NQR_line_MHz": 35.7}, "Pd3": {"Vzz_1e21_V_per_m2": 6.25, "asymmetry": 0.19, "isotope": "105Pd", "quadrupole_coupling_size_MHz": 99.7, "highest_NQR_line_MHz": 29.7}, "Pd4": {"Vzz_1e21_V_per_m2": 6.28, "asymmetry": 0.22, "isotope": "105Pd", "quadrupole_coupling_size_MHz": 100, "highest_NQR_line_MHz": 29.8}, "Au1": {"Vzz_1e21_V_per_m2": 9.29, "asymmetry": 0.25, "Vzz_axis": "along its bonds to Hf and Pd", "isotope": "197Au", "quadrupole_coupling_size_MHz": 123, "highest_NQR_line_MHz": 62.1}, "Au2": {"Vzz_1e21_V_per_m2": -2.18, "asymmetry": 0.24, "Vzz_axis": "at 47° to its shortest bond (to Pd)", "isotope": "197Au", "quadrupole_coupling_size_MHz": 28.9, "highest_NQR_line_MHz": 14.6}}}, "ground_state": {"method": "r²SCAN", "program": "our DFT code", "energy_above_hull_meV_per_atom": 19, "magnetic_order": "none"}, "notes_on_the_results": {"notes": ["At Au2, a coarser mesh of k-points changes the gradient by 9%.", "By Löwdin's projections in our DFT code, Au1's d orbitals hold 9.69 electrons, and dxy + dx²−y² − (dxz + dyz)/2 − dz² is +0.05, with z along the axis of Vzz; Au2's d orbitals hold 9.72 electrons, and dxy + dx²−y² − (dxz + dyz)/2 − dz² is −0.01, with z along the axis of Vzz. These counts move charge from anions to cations, so they compare only between sites with like neighbours, and to about 0.03 electron. A positive imbalance makes Vzz more positive, but uneven p orbitals, which aren't counted, often outweigh it.", "The gradient at Pd1, Pd2, Pd3 and Pd4 is what is left of large parts that cancel. In our repeats of gradients over 0.3 × 10²¹ V/m² that passed our other checks, our DFT code's and VASP's sizes differed by over a quarter at 3 of 36 sites of Pd.", "The gradient at Au1 and Au2 is less sure than the known error says. Those of linear gold(I) were 11 to 38% too small, and those of square-planar gold(III) up to 1.9 mm/s off, most of all where the measured one is near zero.", "At Hf, Pd1, Pd2, Pd3 and Pd4, a coarser mesh of k-points may change the gradient by up to a quarter, or by 0.04 × 10²¹ V/m² where it is small."]}, "run_times": {"this_property": ["Our DFT code, r²SCAN single point with electric field gradients (12 atoms, 1,056 k-points): 4.0 min on 16 vCPUs (Intel Xeon).", "Our DFT code, r²SCAN single point with electric field gradients on a coarser k-mesh as a check (12 atoms, 480 k-points): 51 s on 16 vCPUs (Intel Xeon).", "Our DFT code, r²SCAN single point (12 atoms, 480 k-points): 61 s on 16 vCPUs (Intel Xeon).", "Together these used 95 vCPU-minutes."]}}